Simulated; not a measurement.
{"formula": "CaPd5Sb3", "space_group": "Cmcm", "property": "orbital make-up of the electronic states", "method": {"name": "r²SCAN, with Löwdin's projections of the states", "program": "our DFT code", "known_error": "In our tests on 61 crystals, our DFT code and VASP agreed within 0.05 eV on a centre and 1 point on a share nine times in ten, but another choice of orbitals often changes a share by 10 to 60% of itself, and typically moves a centre by 0.1 eV, or by 0.3 for an early metal's d and 0.7 for a metal's p."}, "notes": ["Our DFT code projects the states on free atoms' orbitals, made orthogonal by Löwdin's method, and our own script averages over energy, so counts and shares are approximate.", "A shell's centre is the mean energy of the middle 80% of its filled states, over all its element's atoms, and its marks are the means around their 10% and 90% points. Its count includes its share of the bonds, so a formally empty shell has one too.", "Energies are from the Fermi level, and states are counted down to −12 eV, or −17 for Sb 5s and Sb 5p. A shell may have gaps between its marks, so its centre is a mean and needn't be a level. Weight in a distant band can pull a mark far out, and the centre too.", "Densities of states are of both spins, and are converged to about 5%, except beside narrow peaks and in dips. Those at the Fermi level are averaged over about 0.1 eV, so beside a steep edge they take in its tail.", "The rest of the states lies in shells that aren't named, such as most elements' outer s, or in no orbital, as between the atoms. Most metals' empty p shells aren't projected on, so their neighbours' counts and shares take in part of that weight.", "The empty d shell of Ca is projected on for the shares, and not for the counts.", "The d shell of Ca is wide enough to take in part of the neighbours' states, so its weight at the Fermi level can be too high.", "These states are calculated without spin–orbit coupling, which would split Sb 5p."], "values": {"filled_shells": {"Pd 4d": {"electrons_per_atom": 9.4, "centre_eV": -3.27, "lower_mark_eV": -5.1, "upper_mark_eV": -1.7}, "Sb 5s": {"electrons_per_atom": 1.6, "centre_eV": -10.07, "lower_mark_eV": -11.2, "upper_mark_eV": -3.9}, "Sb 5p": {"electrons_per_atom": 3.6, "centre_eV": -3.74, "lower_mark_eV": -5.9, "upper_mark_eV": -0.7}}, "states_at_the_fermi_level_per_eV_per_atom": 0.4, "mean_states_per_eV_per_atom_in_ranges_from_the_fermi_level": {"−1.5 to 0 eV": 0.5, "−0.3 to 0 eV": 0.39, "0 to 0.3 eV": 0.4, "0 to 1.5 eV": 0.4}, "shares_at_the_fermi_level_percent": {"Sb 5p": 42, "Pd 4d": 38, "Ca 3d": 7, "Sb 5s": 3, "the rest": 9}, "states_at_the_fermi_level_per_eV_per_atom_of_its_element": {"Ca 3d": 0.24, "Pd 4d": 0.27, "Sb 5s": 0.038, "Sb 5p": 0.5}}, "structure": {"cell": {"a": 4.091, "b": 14.085, "c": 13.117}, "sites": [["Ca", "4c", 0, 0.1078, 0.25], ["Pd", "4a", 0, 0, 0], ["Pd", "8f", 0, 0.1953, 0.5609], ["Pd", "8f", 0, 0.4489, 0.1447], ["Sb", "4c", 0, 0.8694, 0.25], ["Sb", "8f", 0, 0.3795, 0.5492]], "relaxed_in": "r²SCAN", "starting_structure": "a calculated one from the Alexandria database"}, "ground_state": {"method": "r²SCAN", "program": "our DFT code", "energy_above_hull_meV_per_atom": 58, "magnetic_order": "none"}, "notes_on_the_results": {"notes": ["Within 1.5 eV of the Fermi level the density of states, per eV and atom and averaged over about 0.1 eV, is highest (0.76) at the lower end of that range. Within 1.5 eV of the Fermi level it is lowest (0.28) at +1.05 eV."]}, "run_times": {"this_property": ["Our DFT code, r²SCAN single point with density of states, 2 runs (18 atoms, 243 k-points, 1,445-point k-mesh for the density of states): 2.3 to 2.6 min each on 16 vCPUs (Intel Xeon).", "Of these, the runs added for the analysis of the shells (methods run: r²SCAN) used 42 vCPU-minutes.", "Of these, the runs added for the analysis of the Fermi level (methods run: r²SCAN) used 36 vCPU-minutes.", "A calculation may also rest on runs that weren't added for it."]}}